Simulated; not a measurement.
{"formula": "Bi2Se3", "space_group": "R-3m", "property": "sound speeds, the Debye temperature, and rough estimates of the thermal conductivity", "method": {"name": "Christoffel's equation for sound, starting from the crystal as relaxed in vdW-DF3-opt2", "program": "VASP 6.6.1", "run_in": "vdW-DF3-opt2", "by_quantity": ["Debye temperature, longitudinal speed of sound, transverse speed of sound: vdW-DF3-opt2, from the elastic constants"], "in_general": "The elastic constants, from strained cells in the ground state's own method, give the speeds and the Debye temperature. Cahill's model gives the conductivity of a glass, and Slack's formula a rough one for the crystal, with no scattering calculated and the anharmonicity guessed from Poisson's ratio. In our test on 51 measured crystals, with r²SCAN's elastic constants, Slack's was typically off by a factor of 2.6, either way. The ground state's own program gives the stresses. Our own scripts fit the elastic constants to them, and apply the published formulas."}, "structure": {"cell": {"a": 4.167, "c": 28.677}, "sites": [["Bi", "6c", 0, 0, 0.4007], ["Se", "3a", 0, 0, 0], ["Se", "6c", 0, 0, 0.2109]], "relaxed_in": "vdW-DF3-opt2", "starting_structure": "a measured one from the Crystallography Open Database"}, "values": {"longitudinal_sound_speed_of_a_polycrystal_in_km/s": 3.0, "shear_sound_speed_of_a_polycrystal_in_km/s": 1.74, "Debye_mean_of_the_sound_speeds_in_km/s": 1.86, "highest_sound_speed_in_any_direction_in_km/s": 3.59, "lowest_sound_speed_in_any_direction_in_km/s": 1.39, "acoustic_impedance_of_a_polycrystal_in_MRayl": 22.7, "Debye_temperature_from_the_elastic_constants_in_K": 181, "least_lattice_thermal_conductivity_at_300_K_by_Cahill's_model_in_W/(m_K)": 0.37, "lattice_thermal_conductivity_at_300_K_by_Slack's_formula_in_W/(m_K)": 4.0}, "notes_on_the_results": {"notes": ["Sound, from the elastic constants by VASP's vdW-DF3-opt2: in a polycrystal 3.00 km/s lengthwise and 1.74 in shear, from a bulk modulus of 37.5 GPa, a shear modulus of 22.8 GPa and a density of 7.57 g/cm³. Its acoustic impedance is 22.7 MRayl.", "The three waves' speeds in km/s are 3.33, 2.35 and 1.39 along a; 2.38, 1.86 and 1.86 along c. Over all directions they range from 1.39 to 3.59.", "Debye temperature: 181 K, from a mean speed of 1.86 km/s, which is over the single crystal's directions and weights the slowest waves most.", "Cahill's model gives 0.37 W/(m K) at 300 K for the conductivity that its lattice would have as a glass, which is roughly the least that it could have.", "Slack's formula gives 4 W/(m K) at 300 K, for 5 atoms in the primitive cell and a Grüneisen parameter of 1.49, which is only guessed from Poisson's ratio, 0.25. No scattering of phonons was calculated."]}, "run_times": {"this_calculation": ["The learned potential PET-OMat, finite-difference Hessian to precondition DFT's relaxation, 5 runs (5 atoms): 8 to 11 s each on 4 vCPUs (Intel Xeon), summing to 50 s.", "VASP, vdW-DF3-opt2 relaxation in a fixed cell for the elastic constants, 5 runs (5 atoms, 16×16×16 k-mesh): from 5.3 min (2 steps) to 40 min (3 steps) on 16 vCPUs, summing to 2.5 h.", "VASP, vdW-DF3-opt2 single point for the elastic constants (5 atoms, 16×16×16 k-mesh): 3.3 min on 16 vCPUs (AMD EPYC).", "Together these used 42 vCPU-hours."]}}